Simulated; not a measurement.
{"formula": "CsTh2(PO4)3", "space_group": "C2/c", "property": "electric field gradients and quadrupole couplings", "method": {"name": "r²SCAN", "program": "dft", "known_error": "In our tests on 74 crystals, 83 quadrupole couplings of various elements lay typically 10% from the measured ones, and within 25% four times in five, though small ones can be far off."}, "notes": ["The gradients are for atoms at rest. Vzz is the tensor's principal value of largest size. A coupling is the size of eQVzz/h, for the isotope's tabulated quadrupole moment Q (Stone, IAEA, INDC(NDS)-0833, 2021). A site's number counts its element's sites in the structure's order.", "Spin–orbit coupling is left out, which can move the gradients at and beside Th. In our tests it moved some heavy elements' by next to nothing, and Bi's in Bi₂Se₃ by over half.", "We haven't compared a gradient at Th with measurement, so the known error doesn't cover it.", "The remaining notes are on the crystal's structure and ground state.", "The gap in r²SCAN is typically 20 to 30% too narrow, by our tests."], "caution": "Some of these results are doubtful; see the notes after them.", "structure": {"cell": {"a": 17.996, "b": 6.992, "c": 8.189, "beta": 103.22}, "sites": [["Cs", "4e", 0, 0.0879, 0.25], ["Th", "8f", 0.155, 0.4065, 0.0318], ["P", "4e", 0, 0.5889, 0.25], ["P", "8f", 0.1929, 0.0918, 0.6791], ["O", "8f", 0.0275, 0.2937, 0.9108], ["O", "8f", 0.0718, 0.4694, 0.2428], ["O", "8f", 0.1473, 0.0931, 0.1445], ["O", "8f", 0.156, 0.2563, 0.5681], ["O", "8f", 0.2044, 0.1521, 0.8671], ["O", "8f", 0.2229, 0.4466, 0.3304]], "relaxed_in": "r²SCAN", "starting_structure": "a calculated one from the Materials Project"}, "values": {"sites": {"Cs": {"Vzz_1e21_V_per_m2": 11.0, "asymmetry": 0.23, "isotope": "133Cs", "quadrupole_coupling_size_MHz": 0.909, "highest_NQR_line_MHz": 0.194}, "Th": {"Vzz_1e21_V_per_m2": -22.6, "asymmetry": 0.07, "isotope": "229Th", "quadrupole_coupling_size_MHz": 1703, "highest_NQR_line_MHz": 510}, "P1": {"Vzz_1e21_V_per_m2": -1.85, "asymmetry": 0.5}, "P2": {"Vzz_1e21_V_per_m2": 2.36, "asymmetry": 0.94}, "O1": {"Vzz_1e21_V_per_m2": 7.27, "asymmetry": 0.1, "Vzz_axis": "towards a neighbouring P", "isotope": "17O", "quadrupole_coupling_size_MHz": 4.5, "highest_NQR_line_MHz": 1.35}, "O2": {"Vzz_1e21_V_per_m2": 7.96, "asymmetry": 0.19, "Vzz_axis": "towards a neighbouring P", "isotope": "17O", "quadrupole_coupling_size_MHz": 4.92, "highest_NQR_line_MHz": 1.47}, "O3": {"Vzz_1e21_V_per_m2": 9.13, "asymmetry": 0.14, "Vzz_axis": "towards a neighbouring P", "isotope": "17O", "quadrupole_coupling_size_MHz": 5.65, "highest_NQR_line_MHz": 1.69}, "O4": {"Vzz_1e21_V_per_m2": 8.82, "asymmetry": 0.11, "Vzz_axis": "towards a neighbouring P", "isotope": "17O", "quadrupole_coupling_size_MHz": 5.46, "highest_NQR_line_MHz": 1.63}, "O5": {"Vzz_1e21_V_per_m2": 7.93, "asymmetry": 0.56, "Vzz_axis": "towards a neighbouring P", "isotope": "17O", "quadrupole_coupling_size_MHz": 4.91, "highest_NQR_line_MHz": 1.4}, "O6": {"Vzz_1e21_V_per_m2": 8.16, "asymmetry": 0.56, "Vzz_axis": "towards a neighbouring P", "isotope": "17O", "quadrupole_coupling_size_MHz": 5.05, "highest_NQR_line_MHz": 1.44}}}, "ground_state": {"method": "r²SCAN", "program": "dft", "energy_above_hull_meV_per_atom": 0, "magnetic_order": "none"}, "notes_on_the_results": {"notes": ["By Löwdin's projections, O3's p orbital along the axis of Vzz holds 1.53 electrons, and the two across it 1.75 each on average; O4's p orbital along the axis of Vzz holds 1.53 electrons, and the two across it 1.76 each on average; O6's p orbital along the axis of Vzz holds 1.54 electrons, and the two across it 1.74 each on average. These counts move charge from anions to cations, so they compare only between sites with like neighbours, and to about 0.03 electron. In our tests such counts followed large changes of a gradient, but not always those of about 10%.", "Where the asymmetry is near 1, Vzz's sign and axis say little."]}, "run_times": {"this_property": ["r²SCAN single point with electric field gradients (36 atoms, 100 k-points): 16 s on 16 vCPUs (AMD EPYC).", "r²SCAN single point (36 atoms, 100 k-points): 31 s on 16 vCPUs (AMD EPYC).", "Together these used 13 vCPU-minutes."]}}